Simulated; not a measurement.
{"formula": "Ga3AlO6", "space_group": "P-1", "property": "point defect", "of": {"defect": "Al on Ga's site", "site": ["Ga", "2i", 0.1054, 0.1787, 0.7049]}, "method": {"name": "HSE06 supercell at one k-point, with the atoms held where r²SCAN left them after a search in PBEsol, and corrected for its size", "program": "VASP 6.6.1, with our DFT code for the band gap and the permittivities, and pydefect 0.10.1 for the correction", "known_error": "This sort of defect wasn't checked systematically, but donors' levels deeper than 0.1 eV were 0.3 eV from measured ones on average, and anion vacancies' 0.5 eV."}, "notes": ["An electron that might trap itself beside it wasn't sought.", "The remaining notes are on the crystal's structure and ground state.", "The gap in r²SCAN is typically 20 to 30% too narrow, by our tests."], "caution": "Some of these results are doubtful; see the notes after them.", "structure": {"cell": {"a": 6.001, "b": 6.244, "c": 6.498, "alpha": 71.31, "beta": 62.51, "gamma": 76.06}, "sites": [["Ga", "2i", 0.0764, 0.3186, 0.1892], ["Ga", "2i", 0.1054, 0.1787, 0.7049], ["Ga", "2i", 0.401, 0.8149, 0.2957], ["Al", "2i", 0.4206, 0.6808, 0.8207], ["O", "2i", 0.0618, 0.6551, 0.0613], ["O", "2i", 0.1294, 0.9929, 0.248], ["O", "2i", 0.2335, 0.3286, 0.3884], ["O", "2i", 0.2851, 0.6709, 0.6145], ["O", "2i", 0.3706, 0.998, 0.7633], ["O", "2i", 0.4497, 0.352, 0.9365]], "relaxed_in": "r²SCAN", "starting_structure": "an ordered model of a disordered alloy, made by putting other elements into a structure from the Materials Project or the Crystallography Open Database and relaxing it with the learned potential PET-OMat"}, "values": {"stable_charges": null, "transition_levels": null}, "ground_state": {"method": "r²SCAN", "program": "our DFT code", "energy_above_hull_meV_per_atom": 3, "magnetic_order": "none"}, "notes_on_the_results": {"notes": ["Charges from +2 to −2 were calculated, in a supercell of 100 atoms whose images lie 10.4 Å apart. There, at one mean-value k-point, away from Γ, VASP relaxed 17 defect structures with PBEsol, and then, with r²SCAN, the best at each charge that the defect held. A relaxation stops, often at its first step in the second functional, once it is predicted to gain under 4 meV more in the first or 8 meV in the second, and that gain is counted. One that runs out of steps may have up to 50 meV left. The size correction (after Kumagai and Oba) uses a static permittivity of 9.2 to 11.9 by axis. Of three sites it is on the one that is lowest at a charge of 0, by 0.00 and 0.01 eV in PBEsol. Its other charges were started only there, and on another site its levels may differ.", "VASP then ran HSE06 on two of the defect's structures and on the perfect cell, with the atoms held. Those are the states that were stable in r²SCAN or might become so, and the hybrid hasn't tested any other charge. The valence-band top is the perfect cell's highest level, moved by r²SCAN's step from its k-point to the true top, and the gap of 4.6 eV is HSE06's by our DFT code.", "Its levels in HSE06 aren't settled, since the study in r²SCAN, with self-interaction taken out, traps a hole on it, and the hybrid binds it less than that study does, and by under 0.6 eV if at all, on a structure from that study.", "Counting from the valence-band top, the study from r²SCAN's energies, in the same gap, has (+1/0) at 0.62 eV. That study's energy at a charge of +1 isn't plain r²SCAN's, whose self-interaction tends to spread a carrier. The trapped hole's energy is taken from its orbital, as calculated in the same structure without that carrier. Not all of that study's levels are settled.", "These further numbers aren't settled. By HSE06's own states, at +1 and 0, (+1/0) lies 0.02 eV above the valence-band top."]}, "run_times": {"this_property": ["Our DFT code, r²SCAN single point (20 atoms, 48 k-points): 13 s on 4 vCPUs (AMD EPYC).", "Our DFT code, HSE06 single point with band energies (20 atoms, 3×3×3 k-mesh, bands at 2 k-points): 47 s on 16 vCPUs (AMD EPYC).", "Our DFT code, r²SCAN single point with band energies (20 atoms, 100 k-points, bands at 4 k-points): 10 s on 16 vCPUs (AMD EPYC).", "Our DFT code, r²SCAN DFPT Γ-point phonons, permittivity and Born charges with their ground state (20 atoms, 48 k-points, further k-points of its own for the field's response): 53 s on 16 vCPUs (AMD EPYC).", "pydefect, finite-size charge corrections, 19 runs: 2 to 8 s each on 4 vCPUs, summing to 69 s.", "Its runs, timed or not, include those on the perfect crystal, and the semilocal search for the defect's structures."]}}